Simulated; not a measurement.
{"formula": "CaAuSn", "space_group": "Pnma", "property": "orbital make-up of the electronic states", "method": {"name": "r²SCAN, with Löwdin's projections of the states", "program": "our DFT code", "known_error": "In our tests on 61 crystals, our DFT code and VASP agreed within 0.05 eV on a centre and 1 point on a share nine times in ten, but another choice of orbitals often changes a share by 10 to 60% of itself, and typically moves a centre by 0.1 eV, or by 0.3 for an early metal's d and 0.7 for a metal's p."}, "notes": ["Our DFT code projects the states on free atoms' orbitals, made orthogonal by Löwdin's method, and our own script averages over energy, so counts and shares are approximate.", "A shell's centre is the mean energy of the middle 80% of its filled states, over all its element's atoms, and its marks are the means around their 10% and 90% points. Its count includes its share of the bonds, so a formally empty shell has one too.", "Energies are from the Fermi level, and states are counted down to −12 eV, or −17 for Sn 5s and Sn 5p. A shell may have gaps between its marks, so its centre is a mean and needn't be a level. Weight in a distant band can pull a mark far out, and the centre too.", "Densities of states are of both spins, and are converged to about 5%, except beside narrow peaks and in dips. Those at the Fermi level are averaged over about 0.1 eV, so beside a steep edge they take in its tail.", "The rest of the states lies in shells that aren't named, such as most elements' outer s, or in no orbital, as between the atoms. Most metals' empty p shells aren't projected on, so their neighbours' counts and shares take in part of that weight.", "The empty d shell of Ca is projected on for the shares, and not for the counts.", "The d shell of Ca is wide enough to take in part of the neighbours' states, so its weight at the Fermi level can be too high.", "These states are calculated without spin–orbit coupling, which would split Au 5d and Sn 5p."], "structure": {"cell": {"a": 37.133, "b": 4.734, "c": 8.18}, "sites": [["Ca", "4c", 0.0009, 0.25, 0.2164], ["Ca", "4c", 0.0999, 0.25, 0.2911], ["Ca", "4c", 0.1992, 0.25, 0.2098], ["Ca", "4c", 0.2987, 0.25, 0.2883], ["Ca", "4c", 0.3999, 0.25, 0.2079], ["Au", "4c", 0.0552, 0.25, 0.9149], ["Au", "4c", 0.1448, 0.25, 0.9133], ["Au", "4c", 0.2408, 0.25, 0.5843], ["Au", "4c", 0.3398, 0.25, 0.913], ["Au", "4c", 0.4599, 0.25, 0.9139], ["Sn", "4c", 0.041, 0.25, 0.5864], ["Sn", "4c", 0.1598, 0.25, 0.5852], ["Sn", "4c", 0.2605, 0.25, 0.9117], ["Sn", "4c", 0.3602, 0.25, 0.5843], ["Sn", "4c", 0.4403, 0.25, 0.5848]], "relaxed_in": "r²SCAN", "starting_structure": "a measured one from the Crystallography Open Database"}, "values": {"filled_shells": {"Au 5d": {"electrons_per_atom": 9.7, "centre_eV": -4.96, "lower_mark_eV": -5.7, "upper_mark_eV": -3.9}, "Sn 5s": {"electrons_per_atom": 1.6, "centre_eV": -7.65, "lower_mark_eV": -9.4, "upper_mark_eV": -2.8}, "Sn 5p": {"electrons_per_atom": 3.6, "centre_eV": -2.71, "lower_mark_eV": -5.8, "upper_mark_eV": -0.6}}, "states_at_the_fermi_level_per_eV_per_atom": 0.29, "mean_states_per_eV_per_atom_in_ranges_from_the_fermi_level": {"−1.5 to 0 eV": 0.41, "−0.3 to 0 eV": 0.3, "0 to 0.3 eV": 0.26, "0 to 1.5 eV": 0.35}, "shares_at_the_fermi_level_percent": {"Sn 5p": 48, "Ca 3d": 29, "Au 5d": 8, "Sn 5s": 3, "the rest": 12}, "states_at_the_fermi_level_per_eV_per_atom_of_its_element": {"Ca 3d": 0.25, "Au 5d": 0.073, "Sn 5s": 0.023, "Sn 5p": 0.41}}, "ground_state": {"method": "r²SCAN", "program": "our DFT code", "energy_above_hull_meV_per_atom": 0, "magnetic_order": "none"}, "notes_on_the_results": {"notes": ["Within 1.5 eV of the Fermi level the density of states, per eV and atom and averaged over about 0.1 eV, is highest (0.60) at −1.15 eV. It stays above half of that from −2.48 to −0.33 eV, which reaches beyond those 1.5 eV. Within 1.5 eV of the Fermi level it is lowest (0.21) at +0.35 eV."]}, "run_times": {"this_property": ["Our DFT code, r²SCAN single point with density of states, 2 runs (60 atoms, 120 k-points, 336-point k-mesh for the density of states): 12 to 24 min each on 16 vCPUs (AMD EPYC).", "Of these, the runs added for the analysis of the shells (methods run: r²SCAN) used 6.5 vCPU-hours.", "Of these, the runs added for the analysis of the Fermi level (methods run: r²SCAN) used 3.1 vCPU-hours.", "A calculation may also rest on runs that weren't added for it."]}}